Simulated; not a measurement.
{"formula": "NaBa3TaO6", "space_group": "R-3c", "property": "infrared spectrum", "method": {"name": "r²SCAN, from the harmonic vibrations at Γ and the Born charges", "program": "dft", "known_error": "In our tests of r²SCAN on 200 measured infrared and Raman lines of 41 crystals, half of the frequencies were within 1.6% and nine in ten within 7%, soft ones worst, but no intensity was compared with a measurement."}, "notes": ["By symmetry, the optical modes are 4A1g + 10Eg, seen in Raman spectra alone; 6A2u + 11Eu, seen in infrared spectra alone; and 5A1u + 6A2g, seen in neither.", "Only a few kinds of bond are examined in naming a mode's motion, so it may also stretch others.", "The lines are at their harmonic, transverse frequencies. Stability away from Γ wasn't calculated. Intensities are areas, averaged over directions and for a mole of the formula as it's written. A relative one has the largest as 100, and is null where symmetry forbids the line. Brackets give the direction of the field that is absorbed. Only the main shares of the kinetic energy are given.", "The values leave out spin–orbit coupling.", "The remaining notes are on the crystal's structure and ground state.", "In a wide-gap oxide of Ti, V, Nb, Ta, Mo or W, the gap in r²SCAN is typically 0 to 15% below the measured edge of absorption, by our tests."], "structure": {"cell": {"a": 10.296, "c": 11.936}, "sites": [["Na", "6a", 0, 0, 0.25], ["Ba", "18e", 0.3513, 0, 0.25], ["Ta", "6b", 0, 0, 0], ["O", "36f", 0.0202, 0.1683, 0.4021]], "relaxed_in": "r²SCAN", "starting_structure": "a calculated one from the Materials Project"}, "values": {"infrared_active_lines": 17, "strongest_line_cm-1": 281, "its_intensity_km_per_mol": 2615, "total_intensity_km_per_mol": 9570, "highest_polar_longitudinal_frequency_cm-1": 602, "lines": [{"frequency_cm-1": 75, "symmetry": "Eu (⊥ c)", "relative_intensity": 0, "raman_active": false, "kinetic_energy": "Ba 90%"}, {"frequency_cm-1": 76, "symmetry": "A2u (∥ c)", "relative_intensity": 0, "raman_active": false, "kinetic_energy": "Ba 72%, Ta 22%"}, {"frequency_cm-1": 84, "symmetry": "A1g", "relative_intensity": null, "raman_active": true, "kinetic_energy": "Ba 100%"}, {"frequency_cm-1": 89, "symmetry": "A2g", "relative_intensity": null, "raman_active": false, "kinetic_energy": "Ba 99%"}, {"frequency_cm-1": 94, "symmetry": "Eg", "relative_intensity": null, "raman_active": true, "kinetic_energy": "Ba 96%"}, {"frequency_cm-1": 97, "symmetry": "A1u", "relative_intensity": null, "raman_active": false, "kinetic_energy": "Ba 66%, Ta 30%"}, {"frequency_cm-1": 99, "symmetry": "Eu (⊥ c)", "relative_intensity": 0, "raman_active": false, "kinetic_energy": "Ba 68%, Ta 27%"}, {"frequency_cm-1": 111, "symmetry": "Eg", "relative_intensity": null, "raman_active": true, "kinetic_energy": "Ba 84%"}, {"frequency_cm-1": 121, "symmetry": "A2u (∥ c)", "relative_intensity": 5, "raman_active": false, "kinetic_energy": "Ba 67%, Ta 21%"}, {"frequency_cm-1": 122, "symmetry": "Eg", "relative_intensity": null, "raman_active": true, "kinetic_energy": "Ba 89%"}, {"frequency_cm-1": 139, "symmetry": "Eu (⊥ c)", "relative_intensity": 29, "raman_active": false, "kinetic_energy": "Ta 52%, O 25%, Ba 22%", "motion": "shifts TaO₆ groups"}, {"frequency_cm-1": 141, "symmetry": "A2g", "relative_intensity": null, "raman_active": false, "kinetic_energy": "Ba 73%, O 27%"}, {"frequency_cm-1": 144, "symmetry": "A1u", "relative_intensity": null, "raman_active": false, "kinetic_energy": "Ta 51%, Ba 32%, O 17%", "motion": "shifts TaO₆ groups"}, {"frequency_cm-1": 148, "symmetry": "Eu (⊥ c)", "relative_intensity": 35, "raman_active": false, "kinetic_energy": "Ba 32%, O 30%, Na 24%"}, {"frequency_cm-1": 148, "symmetry": "A2g", "relative_intensity": null, "raman_active": false, "kinetic_energy": "O 73%, Ba 26%", "motion": "turns TaO₆ groups"}, {"frequency_cm-1": 172, "symmetry": "Eu (⊥ c)", "relative_intensity": 0, "raman_active": false, "kinetic_energy": "Na 60%, Ba 22%"}, {"frequency_cm-1": 176, "symmetry": "Eg", "relative_intensity": null, "raman_active": true, "kinetic_energy": "Na 53%, Ba 25%, O 22%"}, {"frequency_cm-1": 180, "symmetry": "A1g", "relative_intensity": null, "raman_active": true, "kinetic_energy": "O 100%", "motion": "turns TaO₆ groups"}, {"frequency_cm-1": 194, "symmetry": "Eg", "relative_intensity": null, "raman_active": true, "kinetic_energy": "O 85%", "motion": "turns TaO₆ groups"}, {"frequency_cm-1": 206, "symmetry": "Eg", "relative_intensity": null, "raman_active": true, "kinetic_energy": "O 80%, Na 16%", "motion": "turns TaO₆ groups"}, {"frequency_cm-1": 207, "symmetry": "A2u (∥ c)", "relative_intensity": 2, "raman_active": false, "kinetic_energy": "O 97%", "motion": "bends TaO₆ groups"}, {"frequency_cm-1": 250, "symmetry": "A1u", "relative_intensity": null, "raman_active": false, "kinetic_energy": "O 99%", "motion": "bends TaO₆ groups"}, {"frequency_cm-1": 253, "symmetry": "Eu (⊥ c)", "relative_intensity": 0, "raman_active": false, "kinetic_energy": "O 98%", "motion": "bends TaO₆ groups"}, {"frequency_cm-1": 266, "symmetry": "A2u (∥ c)", "relative_intensity": 52, "raman_active": false, "kinetic_energy": "Na 54%, O 44%"}, {"frequency_cm-1": 272, "symmetry": "Eu (⊥ c)", "relative_intensity": 17, "raman_active": false, "kinetic_energy": "O 98%", "motion": "bends TaO₆ groups"}, {"frequency_cm-1": 274, "symmetry": "A2g", "relative_intensity": null, "raman_active": false, "kinetic_energy": "Na 98%"}, {"frequency_cm-1": 281, "symmetry": "Eu (⊥ c)", "relative_intensity": 100, "raman_active": false, "kinetic_energy": "O 54%, Ta 34%", "motion": "bends TaO₆ groups"}, {"frequency_cm-1": 315, "symmetry": "A2u (∥ c)", "relative_intensity": 24, "raman_active": false, "kinetic_energy": "O 36%, Na 34%, Ta 28%"}, {"frequency_cm-1": 339, "symmetry": "Eu (⊥ c)", "relative_intensity": 16, "raman_active": false, "kinetic_energy": "O 78%, Ta 18%", "motion": "bends TaO₆ groups"}, {"frequency_cm-1": 368, "symmetry": "A1u", "relative_intensity": null, "raman_active": false, "kinetic_energy": "O 82%, Ta 17%", "motion": "bends TaO₆ groups"}, {"frequency_cm-1": 372, "symmetry": "Eg", "relative_intensity": null, "raman_active": true, "kinetic_energy": "O 100%", "motion": "bends TaO₆ groups"}, {"frequency_cm-1": 379, "symmetry": "A2g", "relative_intensity": null, "raman_active": false, "kinetic_energy": "O 99%", "motion": "bends TaO₆ groups"}, {"frequency_cm-1": 391, "symmetry": "Eg", "relative_intensity": null, "raman_active": true, "kinetic_energy": "O 100%", "motion": "bends TaO₆ groups"}, {"frequency_cm-1": 415, "symmetry": "A1g", "relative_intensity": null, "raman_active": true, "kinetic_energy": "O 100%", "motion": "bends TaO₆ groups"}, {"frequency_cm-1": 433, "symmetry": "Eu (⊥ c)", "relative_intensity": 2, "raman_active": false, "kinetic_energy": "O 99%", "motion": "stretches Ta–O antisymmetrically"}, {"frequency_cm-1": 443, "symmetry": "A2u (∥ c)", "relative_intensity": 31, "raman_active": false, "kinetic_energy": "O 98%", "motion": "stretches Ta–O antisymmetrically"}, {"frequency_cm-1": 486, "symmetry": "Eu (⊥ c)", "relative_intensity": 53, "raman_active": false, "kinetic_energy": "O 97%", "motion": "stretches Ta–O antisymmetrically"}, {"frequency_cm-1": 487, "symmetry": "A1u", "relative_intensity": null, "raman_active": false, "kinetic_energy": "O 98%", "motion": "stretches Ta–O antisymmetrically"}, {"frequency_cm-1": 496, "symmetry": "Eg", "relative_intensity": null, "raman_active": true, "kinetic_energy": "O 100%", "motion": "stretches Ta–O antisymmetrically"}, {"frequency_cm-1": 533, "symmetry": "Eg", "relative_intensity": null, "raman_active": true, "kinetic_energy": "O 99%", "motion": "stretches Ta–O antisymmetrically"}, {"frequency_cm-1": 697, "symmetry": "A2g", "relative_intensity": null, "raman_active": false, "kinetic_energy": "O 100%", "motion": "stretches Ta–O symmetrically"}, {"frequency_cm-1": 697, "symmetry": "A1g", "relative_intensity": null, "raman_active": true, "kinetic_energy": "O 100%", "motion": "stretches Ta–O symmetrically"}]}, "ground_state": {"method": "r²SCAN", "program": "dft", "energy_above_hull_meV_per_atom": 0, "magnetic_order": "none"}, "notes_on_the_results": {"notes": ["The Born charges, as means over directions and each element's atoms, are 1.01 for Na, 2.74 for Ba, 6.20 for Ta and −2.58 for O. A line's dipole needn't follow from the mean Born charges, since their principal values run from 0.85 to 1.35 for Na, from 2.24 to 3.29 for Ba and from −3.94 to −1.76 for O."]}, "run_times": {"this_property": ["r²SCAN DFPT Γ-point phonons, permittivity and Born charges with their ground state (22 atoms, 32 k-points, further k-points of its own for the field's response): 48 s on 16 vCPUs (AMD EPYC)."]}}